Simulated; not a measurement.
{"formula": "YZr2Al2", "space_group": "P4/mbm", "property": "electric field gradients and quadrupole couplings", "method": {"name": "r²SCAN", "program": "dft", "known_error": "In our tests on 74 crystals, 83 quadrupole couplings of various elements lay typically 10% from the measured ones, and within 25% four times in five, though small ones can be far off."}, "notes": ["The gradients are for atoms at rest. Vzz is the tensor's principal value of largest size. A coupling is the size of eQVzz/h, for the isotope's tabulated quadrupole moment Q (Stone, IAEA, INDC(NDS)-0833, 2021)."], "caution": "Some of these results are doubtful; see the notes after them.", "structure": {"cell": {"a": 7.965, "c": 3.466}, "sites": [["Y", "2a", 0, 0, 0], ["Zr", "4h", 0.1767, 0.6767, 0.5], ["Al", "4g", 0.3823, 0.8823, 0]], "relaxed_in": "r²SCAN", "starting_structure": "a calculated one from the Alexandria database"}, "values": {"sites": {"Y": {"Vzz_1e21_V_per_m2": 9.88, "asymmetry": 0.0}, "Zr": {"Vzz_1e21_V_per_m2": -12.3, "asymmetry": 0.57, "isotope": "91Zr", "quadrupole_coupling_size_MHz": 52.1, "highest_NQR_line_MHz": 14.8}, "Al": {"Vzz_1e21_V_per_m2": 2.17, "asymmetry": 0.06, "Vzz_axis": "along c", "isotope": "27Al", "quadrupole_coupling_size_MHz": 7.68, "highest_NQR_line_MHz": 2.3}}}, "ground_state": {"method": "r²SCAN", "program": "dft", "energy_above_hull_meV_per_atom": 81, "magnetic_order": "none"}, "notes_on_the_results": {"notes": ["By Löwdin's projections, Al's p orbital along the axis of Vzz holds 0.75 electrons, and the two across it 0.88 each on average. These counts move charge from anions to cations, so they compare only between sites with like neighbours, and to about 0.03 electron. In our tests an imbalance of under 0.2 electron followed the gradient poorly.", "At Y and Zr, a coarser mesh of k-points may change the gradient by up to a quarter, or by 0.04 × 10²¹ V/m² where it is small."]}, "run_times": {"this_property": ["r²SCAN single point with electric field gradients, 2 runs (10 atoms): 7 s (882 k-points) and 10 s (1,792 k-points) on 16 vCPUs (AMD EPYC).", "r²SCAN single point (10 atoms, 400 k-points): 12 s on 4 vCPUs (AMD EPYC).", "Together these used 5.3 vCPU-minutes."]}}